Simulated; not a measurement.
{"formula": "LuVO3", "space_group": "Pnma", "property": "vacancy", "of": {"defect": "Lu vacancy", "charge": 0}, "method": {"name": "r²SCAN+U (U = 1 eV on V) supercell, relaxed in a fixed cell", "program": "dft"}, "notes": ["It is in a ferromagnetic supercell of 80 atoms that repeats every 10.4 Å.", "In the compound the chemical potential of Lu is at most its element's, and wherever it is lower, the vacancy costs less by as much.", "Only the neutral defect was calculated, though in a crystal with a gap a charged one may cost less.", "The remaining notes are on the crystal's structure and ground state.", "In our tests on oxides, the gap in r²SCAN with a U missed measured ones by 0.5 eV on average, and was about as often too wide as too narrow.", "r²SCAN+U can choose the wrong magnetic order, or give one to a crystal that really has none."], "structure": {"cell": {"a": 5.634, "b": 7.479, "c": 5.195}, "sites": [["Lu", "4c", 0.0737, 0.25, 0.4784], ["V", "4a", 0, 0, 0], ["O", "4c", 0.4494, 0.25, 0.6252], ["O", "8d", 0.1864, 0.5617, 0.6912]], "relaxed_in": "r²SCAN+U (U = 1 eV on V)", "starting_structure": "a calculated one from the Materials Project"}, "values": {"formation_energy_with_its_atom_put_in_its_element_eV": 6.87, "element_as": "hcp Lu (space group P6_3/mmc, ferromagnetic in r²SCAN, unlike the real metal; the moments lower that metal by about 25 meV per Lu atom)", "change_of_net_moment_muB": -3.0}, "ground_state": {"method": "r²SCAN+U", "program": "dft", "energy_above_hull_meV_per_atom": 0, "magnetic_order": "ferromagnetic"}, "notes_on_the_results": {"notes": ["Relaxing moves the nearest atoms: 6 O by 0.06 to 0.21 Å outwards.", "The crystal's gap in r²SCAN+U is 1.03 eV, and the vacancy leaves 4.0 empty states in it, about 0.6 eV above the valence band (from 0.3 to 0.8 eV in this cell). Further empty levels lie down to about 0.2 eV under the conduction band.", "If Lu's charge in the crystal is +3, as was assumed, its vacancy leaves three holes. A U can hold them on single atoms, so relaxations were started with them on chosen atoms, and with none chosen. In the lowest, they go mainly to 2 V at 3.1 Å and 2 V at 3.3 Å from the empty site. The moment within those atoms' spheres is 0.9 to 1.2 μB, against 1.5 in the crystal. Of the three starts, one ended in that state. The start on 1 V at 3.0 Å, 1 V at 3.1 Å and 1 V at 3.3 Å ended with them on 1 V at 3.0 Å, 1 V at 3.1 Å and 1 V at 3.3 Å, 0.10 eV higher. The start on 1 V at 3.0 Å, 1 V at 3.1 Å and 1 V at 6.1 Å ended with them on 1 V at 3.0 Å, 1 V at 3.1 Å and 1 V at 3.3 Å, 0.10 eV higher. No start put a lone hole on a single anion. Other placements may be lower.", "A learned potential (PET-OMat) gave DFT its first guess. It also pushed the atoms around this vacancy to look for other minima, and the lowest that it reached in that way led DFT to the same energy as another starting structure. Two further starting structures for DFT had a new bond between two of the vacancy's anions. Those gave no clearly lower form. Also relaxed: the same site from a starting structure with bonded anions, 0.10 eV higher (its largest move is O's 0.26 Å)."]}, "run_times": {"this_property": ["The learned potential PET-OMat, relaxations of a supercell with a vacancy (79 atoms, 1 defect position): 76 s on 16 vCPUs (AMD EPYC).", "r²SCAN+U relaxation in a fixed cell, 13 runs (8 k-points, spin-polarised): from 2.2 min (80 atoms, 5 steps) to 17 min (79 atoms, 19 steps) on 16 vCPUs (AMD EPYC), summing to 1.7 h.", "r²SCAN+U single point (20 atoms, 32 k-points, spin-polarised): 23 s on 4 vCPUs (AMD EPYC).", "r²SCAN+U single point, 3 runs (spin-polarised): from 20 s (20 atoms, 108 k-points) to 3.8 min (79 atoms, 3×3×3 k-mesh) on 16 vCPUs (AMD EPYC), summing to 7.2 min.", "Together these used 29 vCPU-hours.", "Its runs, timed or not, include those on the perfect crystal, but not any shared ones behind its element's energy."]}}